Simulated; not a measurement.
{"formula": "V4AuC3", "space_group": "P6_3/mmc", "property": "optical response and colour of a metal", "method": {"name": "r²SCAN", "program": "dft", "known_error": "In our tests on 21 metals, its reflectance near 633 nm missed the measured one by 4 percentage points in the median, but by 19 to 28 in copper, TiN and AuAl₂, and in an earlier test by 38 in VN."}, "notes": ["The spectrum is that of independent particles, without local fields or spin–orbit coupling. The free electrons' damping isn't calculated, but taken as 0.1 eV. The transitions between bands are smeared by 0.1 eV, and their lifetimes, which would smooth peaks and dips, are left out.", "A reflectance is a flat surface's at normal incidence, and the colour is that of its mirror reflection in daylight. They and ε are means over polarisations. The film is free-standing and has that mean ε, and the sunlight is AM1.5G. The sphere is far smaller than the wavelength, and a value for a range is a mean over photon energy.", "The lowest plasmon is taken as the first energy at which ε₁ rises through zero with an ε₂ under 2, or under 5 if that zero is sharp. The strongest peak of energy loss can lie far higher. Over 8 eV ε₁ often grazes zero, so the plasmon can be many eV wide, and another zero could have counted. Its energy hasn't been tested against measurement."], "values": {"unscreened_plasma_energy_of_free_electrons_eV": 2.9, "least_unscreened_plasma_energy_over_polarisations_eV": 2.04, "polarisation_of_plasmon_and_onset": "across c", "lowest_plasmon_eV": 12.36, "interband_onset_eV": null, "reflectance_percent": {"450 nm": 51, "550 nm": 57, "633 nm": 62, "650 nm": 64}, "permittivity_at_633_nm": {"ε1": -7.8, "ε2": 20}, "interband_ε2": {"0.5 eV": 59, "0.75 eV": 47, "1 eV": 51, "1.25 eV": 59, "1.5 eV": 55, "2 eV": 20, "3 eV": 14, "5 eV": 10}, "plasmonic_quality_−ε1/ε2_at_633_nm": 0.38, "colour_CIELAB": {"L*": 80, "a*": 1, "b*": 7, "C*": 7}, "sunlight_absorbed_by_an_opaque_piece_percent": 38, "daylight_through_a_10_nm_film_percent": 23, "width_of_hyperbolic_range_eV": 0.0, "absorption_of_a_small_sphere_in_water_um2_per_um3": {"400 to 700 nm": 15, "700 to 1350 nm": 2.7}, "mean_interband_ε2_from_800_to_2500_nm": 54}, "structure": {"cell": {"a": 2.919, "c": 23.07}, "sites": [["V", "4e", 0, 0, 0.1511], ["V", "4f", "1/3", "2/3", 0.0533], ["Au", "2c", "1/3", "2/3", 0.25], ["C", "2a", 0, 0, 0], ["C", "4f", "1/3", "2/3", 0.6063]], "relaxed_in": "r²SCAN", "starting_structure": "a calculated one from the Open Quantum Materials Database"}, "ground_state": {"method": "r²SCAN", "program": "dft", "energy_above_hull_meV_per_atom": 61, "magnetic_order": "none"}, "notes_on_the_results": {"notes": ["The free electrons' plasma energy is 2.90 eV (3.2 across c and 2.0 along c). The plasmon is given for light polarised across c, where the crystal conducts best. That polarisation's ε₁ first rises through zero at 0.53 eV, but with an ε₂ of 59 that is too damped to count as a plasmon. The lowest zero that is sharp, or has little loss, is the plasmon at 12.36 eV.", "Up to 8 eV, the mean ε₂ of the transitions between bands has local peaks of 63 at 1.2 eV and 13 at 5.4 eV. For light polarised across c, the ε₂ of the transitions between bands is already over 1 at 0.3 eV, the lowest energy that is looked at, so no onset is given. A clear window, in which it stays under 1 just above the plasmon, is looked for only where the plasmon lies under 5 eV.", "At 633 nm, by axis, ε is −11 + 22i across c and −1.4 + 17i along c. Depending on the polarisation, it reflects 66% across c and 53% along c, a contrast of 13 points.", "The absorption of a small sphere of it in water has no strong, clear peak between 0.5 and 5 eV, but rises to 43 μm² per μm³ by 5 eV. The sphere's plasmon needs ε₁ near −3.5 and a small ε₂.", "From 2.03 eV to 3.23 eV, ε₁ is negative for one polarisation and positive for another, and that is the widest of several such stretches. But to count as hyperbolic it has to be larger in size than ε₂ in both, and no such range is 0.05 eV wide. Within that stretch it comes nearest at 2.88 eV, where ε is −3.2 + 14i across c and 3.6 + 16i along c."]}, "run_times": {"this_property": ["r²SCAN single point with independent-particle optics (16 atoms, 450 k-points, 185 bands, k·p interpolation between the k-points): 2.3 min on 4 vCPUs (AMD EPYC)."]}}